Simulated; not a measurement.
{"formula": "Ni(IO3)2", "space_group": "P2_1", "property": "relaxed structure and formation energy", "method": {"name": "r²SCAN", "program": "our DFT code", "known_error": "On oxides and halides in our tests, it missed measured formation enthalpies by 0.07 eV per atom and volumes by 1% on average. Its competing phases and elements may have used any of our builds. Put on one zero, their energies agreed within 0.13 meV per atom in nine of ten, but about one magnetic run in fifty ended in another state."}, "notes": ["A learned potential took the relaxation's first steps, and DFT finished it. No distortion of lower symmetry was looked for, except any that an order of spins or orbitals brings, so the crystal may be unstable against one.", "The values with spin–orbit coupling rest on a further run, with no atom moved and the spins started along c. All the others leave it out. In our tests on six compounds, our DFT code and VASP differed by 0.01 eV per atom on average in the coupling's effect on the formation energy.", "The hull is built from a list of measured and predicted phases of these elements, in the same method. Most of those were relaxed by a learned potential and then loosely by DFT, which in a few left the potential's cell as it was.", "In our tests the cohesive energies of 22 transition metals missed by 0.4 eV per atom on average, and a compound carries its elements' errors in proportion.", "A label such as I1 counts that element's sites, in the structure's order.", "The relaxed crystal is itself among the listed phases, one from the Materials Project.", "Its gap is called direct or indirect in the zone of the magnetic cell, which is twice as large as the crystal's primitive cell and folds its bands.", "r²SCAN can choose the wrong magnetic order, or give one to a crystal that really has none."], "caution": "Some of these results are doubtful; see the notes after them.", "structure": {"cell": {"a": 5.424, "b": 5.169, "c": 9.317, "beta": 90.19}, "sites": [["Ni", "2a", 0.2328, 0, 0.2458], ["I", "2a", 0.2612, 0.4258, 0.5682], ["I", "2a", 0.2693, 0.9056, 0.9004], ["O", "2a", 0.0182, 0.7621, 0.3708], ["O", "2a", 0.0891, 0.7067, 0.7764], ["O", "2a", 0.1519, 0.7804, 0.0697], ["O", "2a", 0.3375, 0.2061, 0.4214], ["O", "2a", 0.4432, 0.2208, 0.1048], ["O", "2a", 0.4718, 0.2784, 0.6982]], "relaxed_in": "r²SCAN", "before_relaxation": {"source": "a calculated one from the Alexandria database", "space_group": "P2_1", "cell": {"a": 5.477, "b": 5.321, "c": 9.337, "beta": 90.24}, "sites": [["Ni", "2a", 0.2318, 0, 0.2466], ["I", "2a", 0.2637, 0.4258, 0.5662], ["I", "2a", 0.2729, 0.8985, 0.8997], ["O", "2a", 0.0208, 0.7677, 0.378], ["O", "2a", 0.0935, 0.7082, 0.7713], ["O", "2a", 0.144, 0.7831, 0.0687], ["O", "2a", 0.3496, 0.2117, 0.4188], ["O", "2a", 0.4409, 0.2144, 0.099], ["O", "2a", 0.468, 0.2812, 0.7006]]}}, "values": {"formation_energy_eV_per_atom": -0.526, "energy_above_hull_meV_per_atom": 0, "cohesive_energy_eV_per_atom": 3.22, "band_gap_eV": 2.74, "gap_is_direct": false, "least_direct_gap_eV": 2.76, "density_g_per_cm3": 5.19, "volume_Å3_per_atom": 14.51, "magnetic_order": "antiferromagnetic", "kind_of_order_is_decided_in_this_method": true, "net_moment_μB_per_formula_unit": 0.0, "formation_energy_with_spin_orbit_eV_per_atom": -0.512, "band_gap_with_spin_orbit_eV": 2.66, "dimensions_of_bonding": 3, "is_polar": true, "nearest_neighbours_Å": {"I–O": 1.82, "Ni–O": 2.03}, "neighbours": {"Ni": "6 O at 2.03 to 2.08 Å [NiO₆ octahedron, angles 83 to 97°]", "I1 and I2": "3 O at 1.82 to 1.83 Å [IO₃ trigonal pyramid]", "O1, O2, O3, O4, O5 and O6": "1 I at 1.82 to 1.83 Å and 1 Ni at 2.03 to 2.08 Å (I–O–Ni 112 to 150°)"}, "lowest_mixture_of_other_formulas": [{"formula": "Ni(IO3)3", "space_group": "P2_1", "share_of_atoms": 0.879, "formation_energy_eV_per_atom": -0.391, "structure_is_by_analogy": true}, {"formula": "Ni3O4", "space_group": "Fd-3m", "share_of_atoms": 0.101, "formation_energy_eV_per_atom": -1.127, "structure_is_by_analogy": true}, {"formula": "I2", "share_of_atoms": 0.019}], "energy_above_that_mixture_meV_per_atom": -68}, "measured": ["Measured on Ni(IO3)2 (phase not stated): density 5.07 g/cm³ (298 K).", "Measured on Ni(IO3)2 (phase not stated): formation enthalpy -124.5 kcal/mol, or -0.5999 eV/atom (298 K).", "Measured on Ni(IO3)2 (phase not stated): formation enthalpy -489.1 kJ/mol (298 K).", "Measured on Ni(IO3)2 (phase not stated): formation enthalpy -116.9 kcal/mol (298 K)."], "notes_on_the_results": {"notes": ["Through its 6 O, Ni shares corners with 6 I. Through its 3 O, each I shares corners with 3 Ni.", "The formation energy is relative to ferromagnetic fcc Ni, solid I₂ and O₂ molecules.", "Learned potentials relaxed some other structures of this formula and put them higher, and DFT didn't calculate them. The nearest is in space group P-3m1, and is estimated to lie about 150 meV per atom higher.", "Without a U, the gap in r²SCAN of a compound with moments on an open d shell can be several times too narrow."]}, "run_times": {"relaxation_and_ground_state": ["The learned potential PET-OMat, first guess at the structure, which DFT may not use (18 atoms): 9 s on 4 vCPUs (AMD EPYC).", "Our DFT code, r²SCAN single point, 6 runs (18 atoms): from 19 s (36 k-points, light settings) to 51 s (48 k-points, spin-polarised, light settings) on 4 vCPUs (Intel Xeon), summing to 3.9 min.", "Our DFT code, r²SCAN single point, 13 runs (spin-polarised): from 7 s (36 atoms, 24 k-points, light settings) to 68 s (36 atoms, 72 k-points) on 16 vCPUs, summing to 5.2 min.", "Our DFT code, r²SCAN relaxation (18 atoms, 36 k-points, spin-polarised, 6 steps): 14 s on 16 vCPUs (AMD EPYC).", "Our DFT code, r²SCAN single point with band energies, 4 runs (36 atoms, spin-polarised): from 37 s (12 k-points, bands at 15 k-points) to 3.2 min (72 k-points, bands at 48 k-points) on 16 vCPUs (Intel Xeon), summing to 9.2 min.", "Our DFT code, r²SCAN+SOC single point with band energies (36 atoms, 12 k-points, bands at 15 k-points): 2.2 min on 16 vCPUs (Intel Xeon).", "Together these used 4.7 vCPU-hours."]}}